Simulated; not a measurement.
{"material": "amorphous Si₆₇N₂₃H₁₀ at 2.348 g/cm³", "family": "covalent amorphous films", "design": {"base": "Si", "second": "N", "second_percent": 23, "third": "H", "third_percent": 10, "fourth": null, "fourth_percent": 0, "packing": 94}, "nominal_atomic_percent": {"H": 10.0, "N": 23.0, "Si": 67.0}, "method": "One cell of this glass, which learned potentials quenched from the melt and DFT then relaxed. One cell's values scatter about the glass's. Springs hindered gas molecules from forming while it was hot, and where there is Si they also hinder any O from bonding to C or H. The density is an input. So fast a quench leaves far more dangling bonds than a real film has, and the composition may really crystallise or unmix. VASP then calculated the cells in r²SCAN+rVV10 at one k-point, without spin. A cell counts as relaxed if no force is over 0.15 eV/Å. A learned potential proposes how the ions follow a strain or a field, and directions in which it slides are pinned. That can leave one cell's modulus a fifth too high. The moduli are Voigt's averages, an upper bound. Neighbours are counted within 0.4 Å of the sum of their covalent radii but not across four-membered rings, and their means are over the atoms other than hydrogen. The mean bond length averages each kind of bond's median, and leaves out bonds to hydrogen. The formation energy is from the elements' crystals and molecules, whose runs had their own cutoff and k-meshes, with no correction. The electrons' responses are plain r²SCAN's. The spectrum is of independent electrons on a finer mesh, with the empty bands raised by HSE06's shift. The index is at 633 nm, from ε∞ in a finite field, with that spectrum's dispersion. A defect's absorption can pull a cell's index below √ε∞.", "check_against_measurements": {"summary": "Against measurements on deposited films, at their measured densities, this method's mean error, and its root-mean-square error in a change, were: Young's modulus 15% high and 31% (9 cases, and 4 with no value); index 31% high and 76% (10 cases, and 7 with no value); dielectric constant κ 4% low and 23% (13 cases, and 1 with no value). Over amorphous materials of all sorts, they were 1% high and 2% for 50 bond lengths, and 1% high and 13% for 53 coordination numbers. The index did no better than predicting no change. No formation energy or thermal conductivity was compared.", "properties": {"Young's modulus": {"bar": "missed, with an error in a change of 31%, against a bar of 22% and 143% for predicting no change", "least_change_taken_as_resolved": "37%"}, "dielectric constant κ": {"bar": "missed, with an error in a change of 23%, against a bar of 15% and 40% for predicting no change", "least_change_taken_as_resolved": "27%"}, "mean bond length": {"bar": "missed, with an error in a change of 2.7% among films, against a bar of 2% and 22% for predicting no change", "least_change_taken_as_resolved": "4%"}, "mean coordination number": {"bar": "missed, with an error in a change of 13% (15% among films), against a bar of 10% and 69% for predicting no change", "least_change_taken_as_resolved": "17%"}}, "failed": {"refractive index": "an error in a change of 76%, against a bar of 3.5% and 18% for predicting no change"}}, "atoms_in_the_cell": {"H": 11, "N": 25, "Si": 73}, "density_g_per_cm3": 2.348, "youngs_modulus_gpa": 126.395, "mean_coordination": 3.704, "mean_bond_length_angstrom": 2.11, "formation_energy_ev_per_atom": -0.253, "pressure_gpa": -0.939, "static_dielectric_constant": 11.318, "refractive_index": 3.413, "bulk_modulus_gpa": 79.385, "shear_modulus_gpa": 51.187, "electronic_dielectric_constant": 9.018, "hse06_gap_between_levels_at_gamma_ev": 1.078, "failures": [], "structure_from_the_learned_potential": {"cubic_cell_side_angstrom": 11.948, "positions_angstrom": {"H": [[3.587, 9.583, 1.063], [10.823, 9.63, 4.328], [11.383, 4.893, 6.89], [7.521, 10.178, 6.053], [1.726, 3.308, 0.324], [1.828, 3.356, 10.477], [0.171, 10.466, 0.603], [3.019, 10.053, 10.369], [9.246, 7.869, 3.952], [5.312, 9.658, 10.233], [6.621, 8.539, 4.42]], "N": [[1.602, 0.61, 1.141], [5.578, 0.678, 2.388], [4.873, 10.463, 4.28], [7.549, 5.446, 9.783], [1.417, 10.256, 2.901], [7.867, 9.73, 11.749], [0.86, 0.672, 4.86], [1.545, 8.23, 4.691], [2.217, 7.568, 2.046], [1.801, 5.44, 4.019], [9.418, 9.682, 2.121], [0.634, 5.308, 1.639], [2.402, 3.152, 5.536], [8.467, 0.309, 2.795], [5.391, 6.459, 10.5], [11.218, 11.82, 2.666], [5.087, 1.078, 5.246], [9.666, 11.776, 0.313], [1.523, 2.898, 2.755], [4.856, 7.984, 2.715], [11.579, 7.871, 2.643], [3.057, 0.458, 3.493], [6.697, 10.063, 2.28], [7.481, 2.367, 4.288], [10.353, 2.136, 3.891]], "Si": [[5.54, 5.307, 4.907], [10.21, 1.049, 11.156], [8.763, 2.75, 8.414], [1.901, 11.318, 4.228], [0.929, 3.771, 9.371], [9.017, 4.983, 8.939], [7.994, 1.413, 10.262], [10.903, 3.39, 4.999], [9.356, 5.185, 4.777], [10.235, 8.748, 3.306], [7.42, 3.953, 5.026], [1.198, 8.535, 3.024], [3.108, 6.269, 6.953], [7.901, 9.123, 1.434], [5.512, 8.711, 7.275], [11.293, 6.489, 1.575], [4.705, 0.2, 3.793], [0.61, 1.847, 8.117], [11.542, 10.0, 6.954], [4.123, 4.849, 1.39], [0.039, 6.266, 7.024], [0.19, 0.369, 9.926], [10.917, 4.714, 10.395], [0.682, 3.604, 1.346], [1.868, 1.538, 6.092], [2.145, 9.12, 9.602], [1.901, 7.032, 10.598], [4.029, 6.496, 11.629], [4.867, 1.799, 1.158], [6.665, 3.021, 11.899], [10.194, 11.817, 6.208], [10.382, 8.396, 9.777], [2.597, 1.586, 2.237], [11.166, 0.642, 4.228], [7.9, 11.558, 6.492], [6.309, 6.527, 6.874], [4.156, 0.738, 11.01], [6.764, 1.416, 5.553], [9.24, 5.53, 2.353], [8.592, 3.441, 1.393], [10.403, 7.937, 7.447], [8.773, 6.332, 6.847], [9.734, 11.379, 1.977], [1.747, 9.549, 5.808], [11.534, 6.848, 11.202], [0.622, 11.265, 1.75], [0.03, 10.084, 9.25], [1.561, 6.602, 5.265], [2.154, 5.834, 2.324], [4.916, 3.511, 8.191], [6.918, 3.093, 7.132], [8.748, 1.976, 3.198], [10.536, 2.07, 7.047], [3.733, 8.141, 1.409], [7.101, 6.612, 11.023], [6.99, 11.743, 1.989], [5.46, 6.326, 2.713], [10.574, 3.136, 0.206], [5.907, 5.5, 9.099], [3.785, 4.137, 6.136], [7.478, 6.762, 1.472], [5.762, 9.237, 3.44], [4.817, 1.204, 8.749], [6.887, 11.944, 8.639], [3.146, 8.584, 7.539], [1.648, 5.807, 8.66], [4.483, 10.253, 5.954], [7.981, 11.474, 11.813], [1.334, 3.76, 4.281], [4.014, 0.544, 6.577], [1.985, 0.692, 11.398], [8.081, 8.686, 10.386], [6.364, 9.734, 9.181]]}}, "structure_relaxed_by_dft": {"cubic_cell_side_angstrom": 11.948, "positions_angstrom": {"H": [[3.508, 9.678, 1.156], [10.813, 9.599, 4.348], [11.218, 4.933, 7.028], [7.548, 10.137, 5.651], [1.532, 3.171, 0.288], [1.838, 3.407, 10.461], [0.17, 10.395, 0.591], [3.039, 10.074, 10.264], [9.219, 7.874, 3.911], [5.314, 9.693, 10.188], [6.622, 8.522, 4.449]], "N": [[1.664, 0.529, 1.12], [5.578, 0.663, 2.465], [4.867, 10.453, 4.335], [7.539, 5.505, 9.797], [1.396, 10.218, 2.934], [7.812, 9.855, 11.748], [0.883, 0.657, 4.911], [1.527, 8.167, 4.694], [2.244, 7.523, 2.061], [1.779, 5.392, 4.017], [9.451, 9.705, 2.093], [0.642, 5.265, 1.618], [2.433, 3.125, 5.54], [8.498, 0.322, 2.822], [5.398, 6.561, 10.485], [11.264, 11.834, 2.649], [5.074, 1.072, 5.297], [9.644, 11.846, 0.33], [1.476, 2.849, 2.753], [4.855, 8.045, 2.716], [11.573, 7.846, 2.639], [3.043, 0.422, 3.522], [6.741, 10.087, 2.332], [7.505, 2.368, 4.317], [10.384, 2.149, 3.861]], "Si": [[5.533, 5.293, 4.87], [10.347, 0.997, 11.131], [8.747, 2.81, 8.421], [1.905, 11.279, 4.258], [0.9, 3.811, 9.377], [9.007, 5.042, 8.956], [8.391, 0.999, 9.859], [10.91, 3.395, 4.999], [9.369, 5.189, 4.774], [10.233, 8.746, 3.283], [7.426, 3.967, 5.028], [1.194, 8.489, 3.035], [3.104, 6.227, 6.958], [7.913, 9.179, 1.418], [5.533, 8.606, 7.242], [11.305, 6.467, 1.562], [4.685, 0.186, 3.846], [0.577, 1.877, 8.134], [11.51, 9.998, 6.938], [4.232, 5.034, 1.337], [11.897, 6.279, 7.04], [0.341, 0.378, 9.959], [10.886, 4.757, 10.41], [0.574, 3.549, 1.357], [1.884, 1.527, 6.144], [2.142, 9.125, 9.535], [1.894, 7.065, 10.568], [4.023, 6.672, 11.592], [4.785, 1.714, 1.236], [6.026, 3.54, 0.406], [10.191, 11.812, 6.149], [10.397, 8.465, 9.819], [2.574, 1.538, 2.255], [11.204, 0.653, 4.215], [7.91, 11.454, 6.251], [6.325, 6.442, 6.858], [4.353, 0.538, 11.077], [6.767, 1.404, 5.551], [9.252, 5.54, 2.368], [8.4, 3.514, 1.461], [10.346, 7.966, 7.489], [8.77, 6.334, 6.837], [9.764, 11.411, 1.977], [1.695, 9.488, 5.812], [11.539, 6.888, 11.214], [0.647, 11.215, 1.729], [0.046, 10.127, 9.222], [1.533, 6.544, 5.3], [2.157, 5.781, 2.332], [4.921, 3.482, 8.227], [6.918, 3.084, 7.128], [8.758, 2.0, 3.198], [10.507, 2.073, 7.037], [3.716, 8.227, 1.415], [7.109, 6.683, 11.026], [7.001, 11.771, 2.037], [5.506, 6.406, 2.739], [10.392, 3.163, 0.181], [5.892, 5.504, 9.128], [3.82, 4.119, 6.138], [7.507, 6.822, 1.48], [5.783, 9.263, 3.47], [5.011, 1.154, 8.811], [7.04, 11.745, 8.421], [3.16, 8.547, 7.494], [1.603, 5.844, 8.629], [4.555, 10.244, 6.031], [7.932, 11.632, 11.825], [1.328, 3.717, 4.292], [4.05, 0.529, 6.665], [2.167, 0.581, 11.391], [8.11, 8.76, 10.427], [6.369, 9.646, 9.134]]}}, "run_times": ["melt and quenches on learned NEPs in LAMMPS, and an anneal on PET-MAD-S 1.6, 6 runs (109 atoms): 3,534 to 7,419 s each on 4 vCPUs (AMD EPYC, Intel Xeon).", "r²SCAN+rVV10 relaxation in VASP, 6 runs (109 atoms): 566 to 954 s each on 16 vCPUs (AMD EPYC).", "r²SCAN response to a field in VASP, 2 runs (109 atoms): 1,750 to 3,063 s each on 16 vCPUs (AMD EPYC).", "r²SCAN+rVV10 force constants in VASP, 2 runs (109 atoms): 749 to 832 s each on 16 vCPUs (AMD EPYC).", "r²SCAN+rVV10 elastic constants in VASP, 6 runs (109 atoms): 815 to 1,446 s each on 16 vCPUs (AMD EPYC).", "HSE06 levels in VASP, 4 runs (109 atoms): 96 to 132 s each on 16 vCPUs (AMD EPYC).", "r²SCAN optical spectrum in VASP, 4 runs (109 atoms): 352 to 439 s each on 16 vCPUs (AMD EPYC, Intel Xeon).", "r²SCAN response to a field in VASP, with no result, 2 runs: 56 to 5,016 s each on 16 vCPUs (Intel Xeon)."]}